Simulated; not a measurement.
{"formula": "SrAg3Al", "space_group": "Cmcm", "property": "optical response and colour of a metal", "method": {"name": "r²SCAN", "program": "dft", "known_error": "In our tests on 21 metals, its reflectance near 633 nm missed the measured one by 4 percentage points in the median, but by 19 to 28 in copper, TiN and AuAl₂, and in an earlier test by 38 in VN."}, "notes": ["The spectrum is that of independent particles, without local fields or spin–orbit coupling. The free electrons' damping isn't calculated, but taken as 0.1 eV. The transitions between bands are smeared by 0.1 eV, and their lifetimes, which would smooth peaks and dips, are left out.", "A reflectance is a flat surface's at normal incidence, and the colour is that of its mirror reflection in daylight. They and ε are means over polarisations. The film is free-standing and has that mean ε, and the sunlight is AM1.5G. The sphere is far smaller than the wavelength, and a value for a range is a mean over photon energy.", "r²SCAN puts the filled d bands of Ag too high, so any transitions from them begin too low, in a true metal by some tenths of an eV.", "The lowest plasmon is taken as the first energy at which ε₁ rises through zero with an ε₂ under 2, or under 5 if that zero is sharp. The strongest peak of energy loss can lie far higher. Over 8 eV ε₁ often grazes zero, so the plasmon can be many eV wide, and another zero could have counted. Its energy hasn't been tested against measurement."], "structure": {"cell": {"a": 6.232, "b": 12.754, "c": 5.453}, "sites": [["Sr", "4c", 0, 0.3861, 0.25], ["Ag", "4c", 0, 0.816, 0.25], ["Ag", "8g", 0.2341, 0.1423, 0.25], ["Al", "4a", 0, 0, 0]], "relaxed_in": "r²SCAN", "starting_structure": "a calculated one from the Alexandria database"}, "values": {"unscreened_plasma_energy_of_free_electrons_eV": 4.13, "least_unscreened_plasma_energy_over_polarisations_eV": 3.22, "polarisation_of_plasmon_and_onset": "along b", "lowest_plasmon_eV": 8.12, "interband_onset_eV": null, "reflectance_percent": {"450 nm": 62, "550 nm": 70, "633 nm": 71, "650 nm": 71}, "permittivity_at_633_nm": {"ε1": -13, "ε2": 14}, "interband_ε2": {"0.5 eV": 92, "0.75 eV": 70, "1 eV": 43, "1.25 eV": 29, "1.5 eV": 21, "2 eV": 13, "3 eV": 5.7, "5 eV": 3.8}, "plasmonic_quality_−ε1/ε2_at_633_nm": 0.92, "colour_CIELAB": {"L*": 87, "a*": -1, "b*": 7, "C*": 7}, "sunlight_absorbed_by_an_opaque_piece_percent": 29, "daylight_through_a_10_nm_film_percent": 34, "width_of_hyperbolic_range_eV": 0.0, "absorption_of_a_small_sphere_in_water_um2_per_um3": {"400 to 700 nm": 27, "700 to 1350 nm": 3.8}, "mean_interband_ε2_from_800_to_2500_nm": 47}, "ground_state": {"method": "r²SCAN", "program": "dft", "energy_above_hull_meV_per_atom": 68, "magnetic_order": "none"}, "notes_on_the_results": {"notes": ["The free electrons' plasma energy is 4.13 eV (3.2 along a, 4.9 along b and 4.1 along c). The plasmon is given for light polarised along b, where the crystal conducts best. With the transitions between bands, the lowest plasmon lies at 8.12 eV, where that polarisation's ε₁ rises through zero and ε₂, with the free electrons' part, is 1.7.", "For light polarised along b, the ε₂ of the transitions between bands is already over 1 at 0.3 eV, the lowest energy that is looked at, so no onset is given. A clear window, in which it stays under 1 just above the plasmon, is looked for only where the plasmon lies under 5 eV.", "At 633 nm, by axis, ε is −11 + 17i along a, −14 + 9.3i along b and −13 + 16i along c. Depending on the polarisation, it reflects 66% along a, 77% along b and 70% along c, a contrast of 10 points by the unrounded values.", "The absorption of a small sphere of it in water has no strong, clear peak between 0.5 and 5 eV, but rises to 98 μm² per μm³ by 5 eV. The sphere's plasmon needs ε₁ near −3.5 and a small ε₂.", "From 7.46 eV to 7.96 eV, ε₁ is negative for one polarisation and positive for another, and that is the widest of several such stretches. But to count as hyperbolic it has to be larger in size than ε₂ in both, and no such range is 0.05 eV wide. Within that stretch it comes nearest at 7.60 eV, where ε is 0.12 + 2.1i along a, −0.40 + 2.0i along b and −0.30 + 1.9i along c."]}, "run_times": {"this_property": ["r²SCAN single point with independent-particle optics (10 atoms, 288 k-points, 144-point k-mesh for the optics, 144 bands, k·p interpolation between the k-points): 1.9 min on 4 vCPUs (Intel Xeon)."]}}